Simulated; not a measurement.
{"formula": "SrTiO3", "space_group": "Pm-3m", "property": "point defect", "of": {"defect": "Co on Sr's site"}, "method": {"name": "HSE06 supercell at one k-point, with the atoms relaxed from where r²SCAN left them after a search in PBEsol, and corrected for its size", "program": "VASP 6.6.1, with our DFT code for the band gap and the permittivities, and pydefect 0.10.1 for the correction", "known_error": "Twelve levels of V to Ni in five semiconductors, none an oxide or halide, lay 0.2 eV too near the valence band on average and up to 0.75; those tests had no relaxation in the hybrid. This method failed a later check on 3d metals on a host atom's site, though it would have passed without the cases in Ge. It missed 10 of 29 measured levels, and we allowed at most a fifth. With each missed one put at a band edge, it was off by 22% of the gap on average, and a guess of mid-gap by 22%. That leaves out 16 more, which it hadn't settled or hadn't been run for. Of the 14 in hosts other than Ge it missed 1, and was off by 9%, against that guess's 22%."}, "notes": ["Charges from +3 to −1 were calculated, in a supercell of 60 atoms whose images lie 9.6 Å apart. There, at one mean-value k-point, away from Γ, VASP relaxed 29 defect structures with PBEsol, and then, with r²SCAN, the best at each charge that the defect held. A relaxation stops, often at its first step in the second functional, once it is predicted to gain under 4 meV more in the first or 8 meV in the second, and that gain is counted. One that runs out of steps may have up to 50 meV left. The size correction (after Kumagai and Oba) uses a static permittivity taken as over 200. In our DFT code's perturbation theory with r²SCAN a polar vibration is imaginary, at 87i cm⁻¹, so the crystal has no static permittivity of its own, and that vibration is taken as real and very soft.", "Only the nearest neighbours are listed, so longer bonds may be left out.", "The remaining notes are on the crystal's structure and ground state.", "The gap in r²SCAN is typically 20 to 30% too narrow, by our tests."], "caution": "Some of these results are doubtful; see the notes after them.", "values": {"host_band_gap_eV": 3.34}, "structure": {"cell": {"a": 3.907}, "sites": [["Sr", "1a", 0, 0, 0], ["Ti", "1b", 0.5, 0.5, 0.5], ["O", "3c", 0, 0.5, 0.5]], "relaxed_in": "r²SCAN", "starting_structure": "a measured one from the Crystallography Open Database"}, "ground_state": {"method": "r²SCAN", "program": "our DFT code", "energy_above_hull_meV_per_atom": 0, "magnetic_order": "none"}, "notes_on_the_results": {"notes": ["The perfect crystal gains by a distortion that a defect or a carrier set off in another calculation, so it is probably unstable at 0 K, and these numbers are for the undistorted form.", "VASP then relaxed the perfect cell and five of the defect's structures in HSE06, on the same lattice. The perfect cell's atoms hardly moved. The valence-band top is the perfect cell's highest level, moved by r²SCAN's step from its k-point to the true top, and the gap of 3.3 eV is HSE06's by our DFT code.", "With r²SCAN, VASP also ran the states that are stable or nearly so in a larger supercell, of 130 atoms whose images lie 12.4 Å apart, but at a charge of +3, a carrier that was held in the first cell didn't stay localised there. So they all keep the first cell's energies, of which that state's is less sure than usual.", "As the Fermi level rises through the gap, the defect's charge goes from +3 to +2, then +1, then 0. (+3/+2) lies 0.18 eV above the valence-band top and 3.16 eV below the conduction-band bottom. (+2/+1) lies 0.50 eV above the valence-band top and 2.84 eV below the conduction-band bottom. (+1/0) lies 0.75 eV above the valence-band top and 2.58 eV below the conduction-band bottom. No negative state was found to be stable in the gap (though the crossing (0/−1) lies only 0.01 eV inside the conduction band).", "Counting from the valence-band top, the study from r²SCAN's energies, in the same gap, has (+3/+2) at 0.26 eV; (+2/+1) at 0.85 eV; (+1/0) at 1.39 eV; (0/−1) at 2.87 eV.", "At a charge of +1, it has 5 O at 1.80 to 1.95 Å, where Sr had 12 O at 2.76 Å (of which 7 O are now 3.25 to 3.86 Å away), and lies 1.1 Å off the site. At a charge of 0, with three unpaired electrons and 92% of the atoms' spin on one Co, it has 5 O at 2.04 to 2.17 Å, where Sr had 12 O at 2.76 Å (of which 7 O are now 3.05 to 3.64 Å away), and lies 1.0 Å off the site. At a charge of +2, with one unpaired electron and 80% of the atoms' spin on one Co, it has 5 O at 1.80 to 1.90 Å, where Sr had 12 O at 2.76 Å (of which 7 O are now 3.26 to 3.85 Å away), and lies 1.1 Å off the site. At a charge of +3, with two unpaired electrons and 67% of the atoms' spin on one Co and one O, it has 5 O at 1.79 to 1.88 Å, where Sr had 12 O at 2.76 Å (of which 7 O are now 3.22 to 3.88 Å away), and lies 1.2 Å off the site.", "The defect's own relaxation in HSE06 gained 0.47 eV at +3, 0.05 eV at +2, 0.07 eV at +1, 0.05 eV at 0 and 0.04 eV at −1.", "At a charge of +2 the defect can capture an electron from the conduction-band bottom, which frees 2.84 eV. The atoms then move, by 1.3 amu^½ Å in mass-weighted distance, and give 0.79 eV to phonons, so the emission peaks at 2.04 eV. Of that relaxation, 0.36 eV is the correction for the cell's size, mostly for the ions' polarisation beyond it. The motion and its forces are only those within the cell. By the forces that set off that motion, the phonons' mean energy is 71 meV, and so the Huang–Rhys factor is 11. That makes the band 0.56 eV wide at half its height in the cold, and 0.59 eV at 300 K. The two states' parabolas cross 1.3 eV up, which is the classical barrier to capture without light. Any error in HSE06's gap passes into these energies. Stiff modes rule the phonons' mean energy, so the Huang–Rhys factor is a lower bound. This isn't the light of a transition within Co's own d or f shells, which wasn't calculated. In our one test, HSE06 put the emission of C in GaN 0.6 eV too low.", "Where Co has a partly filled d or f shell, its levels are less sure, since its starting structures and spins come from semilocal functionals, and a hybrid too can misplace such a shell. That near the valence-band top, and at so high a charge, (+3/+2) may not lie in the gap at all, given the error of the correction for the cell's size.", "In r²SCAN another spin lay about as low at a charge of +2 and +1. The hybrid may not have been run with that spin, so such a charge may be more stable than it seems here.", "In the study in r²SCAN, the last hole at a charge of +3 is bound hardly more deeply, if at all, than one that traps itself in the perfect crystal, which gains perhaps 0.15 eV with its self-interaction avoided. So it may belong or pass to the host, and that charge may not be stable. In such a compound of Ti, HSE06's gap may be too wide as well as too narrow, and the levels' depths err with it.", "The functionals r²SCAN and HSE06 agree that this defect can turn positive (a donor level), but not on whether it can also turn negative (an acceptor level): in r²SCAN it is stable at a charge of +3, +2, +1, 0 and −1; in HSE06 at +3, +2, +1 and 0. A level counts here however deep it is, and needn't dope the crystal. The defect has no settled list of charges in DD-RSH-CAM. Of the levels that can be compared, (+1/0) differs most: r²SCAN and HSE06 put it 42% and 22% of the way up their gaps, and differ by 20% of the gap. Levels that aren't settled in DD-RSH-CAM are left out of this comparison, and the functionals may differ more on those. These results aren't independent: each hybrid starts from r²SCAN's structures and spins and tries no other charge, and r²SCAN takes HSE06's band edges.", "Across a series of dopants on Sr's site in this crystal, r²SCAN, HSE06 and DD-RSH-CAM mostly agree on the trend of the levels that all three give as values. Among 10 dopants, 25 pairs of those levels have the same charges and lie at least 5% of the gap apart in some functional, and all three put 23 of these pairs in the same order. That leaves out any level that one of them doesn't settle, on which they may agree less. On whether a dopant can turn positive, negative, both or neither anywhere in the gap, they agree for 6 of the 7 whose stable charges all three give."]}, "run_times": {"this_property": ["Our DFT code, r²SCAN single point (5 atoms, 128 k-points): 6 s on 4 vCPUs (Intel Xeon Platinum 8259CL).", "Our DFT code, HSE06 single point (5 atoms, 128 k-points): 5 s on 16 vCPUs (AMD EPYC).", "Our DFT code, r²SCAN single point with band energies (5 atoms, 500 k-points, bands at 4 k-points): 4 s on 4 vCPUs (AMD EPYC).", "Our DFT code, r²SCAN DFPT Γ-point phonons, permittivity and Born charges with their ground state (5 atoms, 256 k-points, further k-points of its own for the field's response): 16 s on 4 vCPUs (Intel Xeon 6975P-C).", "pydefect, finite-size charge corrections, 43 runs: 2 to 3 s each on 4 vCPUs, summing to 97 s.", "Its runs, timed or not, include those on the perfect crystal, and the semilocal search for the defect's structures."]}}